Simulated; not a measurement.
{"formula": "Y2AlSnC", "space_group": "P4/mmm", "property": "plasma frequency and Fermi velocity", "method": {"name": "r²SCAN", "program": "The DFT code and BoltzTraP2 26.3.1", "known_error": "In our tests on 28 metals, its plasma frequencies missed the measured ones by 13% in the median and were mostly too high, most of all in the magnets Fe and FeSn, at 1.7 and 2.6 times the measured."}, "notes": ["BoltzTraP2 interpolated the bands from 201 irreducible k-points. The sums over the Fermi surface are at 300 K, without spin–orbit coupling. The plasma frequency is Drude's, unscreened. All electrons are taken to have one mean free path λ, which isn't calculated. Correlations that make electrons heavier are left out."], "values": {"plasma_frequency_eV": 4.16, "rms_fermi_velocity_1e5_m_per_s": 5.35, "resistivity_times_mean_free_path_1e-16_ohm_m2": 16.4, "lowest_plasma_frequency_eV": 3.79, "highest_plasma_frequency_eV": 4.82, "resistivity_times_mean_free_path_along_best_axis_1e-16_ohm_m2": 11.2, "resistivity_times_mean_free_path_along_worst_axis_1e-16_ohm_m2": 21.5}, "structure": {"cell": {"a": 5.017, "c": 4.033}, "sites": [["Y", "2e", 0, 0.5, 0.5], ["Al", "1a", 0, 0, 0], ["Sn", "1c", 0.5, 0.5, 0], ["C", "1b", 0, 0, 0.5]], "relaxed_in": "r²SCAN", "starting_structure": "a calculated one from the Alexandria database"}, "ground_state": {"method": "r²SCAN", "program": "dft", "energy_above_hull_meV_per_atom": 118, "magnetic_order": "none"}, "notes_on_the_results": {"notes": ["The plasma frequency is 3.79 eV in the ab plane and 4.82 along c, with a root mean square of 4.16. On their own k-mesh, these sums have 0.47 states per eV and atom at the Fermi level.", "The resistivity times λ is 21.5 × 10⁻¹⁶ Ω m² in the ab plane and 11.2 along c, with a harmonic mean of 16.4."]}, "run_times": {"this_property": ["r²SCAN single point with band energies, 3 runs (5 atoms, 432 k-points): from 10 s (bands at 80 k-points) to 15 s (bands at 320 k-points) on 4 vCPUs (AMD EPYC), summing to 37 s.", "BoltzTraP2, band interpolation and Boltzmann transport, 2 runs (5 atoms): 7 s (4 bands, 80 irreducible k-points) and 7 s (5 bands, 201 irreducible k-points) on 4 vCPUs (Intel Xeon).", "Together these used 3.4 vCPU-minutes."]}}